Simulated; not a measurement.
{"formula": "CaC12", "space_group": "P6/mmm", "property": "optical response and colour of a metal", "method": {"name": "r²SCAN+rVV10", "program": "dft", "known_error": "In our tests on 21 metals, its reflectance near 633 nm missed the measured one by 4 percentage points in the median, but by 19 to 28 in copper, TiN and AuAl₂, and in an earlier test by 38 in VN."}, "notes": ["The spectrum is that of independent particles, without local fields or spin–orbit coupling. The free electrons' damping isn't calculated, but taken as 0.1 eV. The transitions between bands are smeared by 0.1 eV, and their lifetimes, which would smooth peaks and dips, are left out.", "A reflectance is a flat surface's at normal incidence, and the colour is that of its mirror reflection in daylight. They and ε are means over polarisations. The film is free-standing and has that mean ε, and the sunlight is AM1.5G. The sphere is far smaller than the wavelength, and a value for a range is a mean over photon energy. The dip is the lowest clear local minimum from 390 to 750 nm, and its place is only rough.", "Local fields would change ε most for light polarised perpendicular to its layers.", "The lowest plasmon is taken as the first energy at which ε₁ rises through zero with an ε₂ under 2, or under 5 if that zero is sharp. The strongest peak of energy loss can lie far higher."], "values": {"unscreened_plasma_energy_of_free_electrons_eV": 5.29, "least_unscreened_plasma_energy_over_polarisations_eV": 2.53, "polarisation_of_plasmon_and_onset": "across c", "lowest_plasmon_eV": 5.83, "interband_onset_eV": null, "reflectance_percent": {"450 nm": 16, "550 nm": 38, "633 nm": 64, "650 nm": 70}, "permittivity_at_633_nm": {"ε1": -3.8, "ε2": 0.66}, "dip_in_reflectance": {"wavelength_nm": 400, "reflectance_percent": 15}, "interband_ε2": {"0.5 eV": 21, "0.75 eV": 6.6, "1 eV": 2.3, "1.25 eV": 0.97, "1.5 eV": 0.53, "2 eV": 0.3, "3 eV": 2.1, "5 eV": 2.9}, "plasmonic_quality_−ε1/ε2_at_633_nm": 5.7, "colour_CIELAB": {"L*": 70, "a*": 19, "b*": 39, "C*": 43}, "sunlight_absorbed_by_an_opaque_piece_percent": 34, "daylight_through_a_10_nm_film_percent": 88, "width_of_hyperbolic_range_eV": 0.33, "absorption_of_a_small_sphere_in_water_um2_per_um3": {"400 to 700 nm": 38, "700 to 1350 nm": 16}, "mean_interband_ε2_from_800_to_2500_nm": 4.5}, "structure": {"cell": {"a": 4.287, "c": 7.743}, "sites": [["Ca", "1a", 0, 0, 0], ["C", "12n", 0.3331, 0, 0.293]], "relaxed_in": "r²SCAN+rVV10", "starting_structure": "a calculated one, made by putting other elements into a structure from the Materials Project or the Crystallography Open Database and relaxing it with the learned potential PET-OMat"}, "ground_state": {"method": "r²SCAN+rVV10", "program": "dft", "energy_above_hull_meV_per_atom": 28, "magnetic_order": "none"}, "notes_on_the_results": {"notes": ["The free electrons' plasma energy is 5.29 eV (6.2 across c and 2.5 along c). The plasmon is given for light polarised across c, where the crystal conducts best. That polarisation's ε₁ first rises through zero at 2.60 eV, but with an ε₂ of 2.7 that is too damped to count as a plasmon. With such a loss a zero counts only if its width is under a fifth of its energy, and this one's width is 1.88 eV. The lowest zero that is sharp, or has little loss, is the plasmon at 5.83 eV. By axis, the lowest plasmons are: 5.83 eV (a zero at 2.60 eV is too damped) across c and 1.90 eV along c.", "Up to 8 eV, the mean ε₂ of the transitions between bands has a local peak of 3.9 at 4.6 eV. For light polarised across c, the ε₂ of the transitions between bands is already over 1 at 0.3 eV, the lowest energy that is looked at, so no onset is given. But it falls under 1 higher up. Counting only energies below 5 eV, it stays there longest from 1.34 eV, and that stretch ends at 2.24 eV. A clear window, in which it stays under 1 just above the plasmon, is looked for only where the plasmon lies under 5 eV.", "At 633 nm, by axis, ε is −5.8 + 0.89i across c and 0.23 + 0.20i along c. Depending on the polarisation, it reflects 90% across c and 11% along c, a contrast of 78 points by the unrounded values.", "Between 0.5 and 5 eV, a small sphere of it in water absorbs with its most prominent peak at 2.12 eV, where its cross-section for each volume is 153 μm² per μm³ and ε is −3.5 + 1.0i for the polarisation that absorbs most. The sphere's plasmon needs ε₁ near −3.5 and a small ε₂.", "From 1.96 eV to 2.29 eV the crystal is hyperbolic: ε₁ is negative for one polarisation and positive for another, and in both larger in size than ε₂. The loss matters least at 2.07 eV, where ε is −4.2 + 0.93i across c and 0.68 + 0.14i along c. Its lower end is set by the positive ε₁, and just beyond it ε is 0.20 + 0.20i along c. Its upper end is set by the negative ε₁, and just beyond it ε is −1.5 + 1.6i across c."]}, "run_times": {"this_property": ["r²SCAN+rVV10 single point with independent-particle optics (13 atoms, 600 k-points, 81 bands, k·p interpolation between the k-points): 55 s on 4 vCPUs (AMD EPYC)."]}}